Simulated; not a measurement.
{"formula": "YbMnRhGe2", "space_group": "I-4m2", "property": "band gap", "method": {"name": "HSE06, without phonons or spin–orbit coupling", "program": "dft", "known_error": "In our tests HSE06 closed several narrow gaps, of up to 0.3 eV, and an optical one of 0.75 eV. A zero can also be false where the real crystal has a lower symmetry."}, "notes": ["The remaining notes are on the crystal's structure and ground state.", "r²SCAN binds trivalent Yb too weakly, by about 0.6 eV for each Yb atom beyond its usual error, and divalent YbCl₂ by 0.4, in our tests against measurement. It also puts Yb's filled 4f levels too high, which narrows the gap of a compound of divalent Yb or closes it.", "r²SCAN can give a metal moments that are too large, or that the real one lacks, and can choose the wrong order."], "caution": "The crystal's structure or ground state is in some doubt; see the notes after the results.", "structure": {"cell": {"a": 4.029, "c": 10.807}, "sites": [["Yb", "2a", 0, 0, 0], ["Mn", "2c", 0, 0.5, 0.25], ["Rh", "2d", 0, 0.5, 0.75], ["Ge", "4e", 0, 0, 0.3842]], "relaxed_in": "r²SCAN", "starting_structure": "a calculated one from the Open Quantum Materials Database"}, "values": {"band_gap_eV": 0.0}, "ground_state": {"method": "r²SCAN", "program": "dft", "energy_above_hull_meV_per_atom": 9, "band_gap_eV": 0.0, "band_gap_with_spin_orbit_eV": 0.0, "magnetic_order": "antiferromagnetic"}, "notes_on_the_results": {"notes": ["The remaining notes are on the crystal's structure and ground state.", "Spin–orbit coupling takes the ground state's density of states at the Fermi level from 1.01 to 1.72 per eV per atom. So large a change may come from a sharp peak, and is then unreliable."]}, "run_times": {"this_property": ["HSE06 single point with band energies (10 atoms, 108 k-points, bands at 10 k-points, spin-polarised): 16 min on 16 vCPUs (Intel Xeon).", "HSE06 single point (10 atoms, 108 k-points, spin-polarised): 11 min on 16 vCPUs (Intel Xeon).", "Together these used 7.1 vCPU-hours."]}}